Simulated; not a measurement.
{"formula": "C3H7N4Cl", "space_group": "C2/c", "property": "effective masses", "method": {"name": "r²SCAN+rVV10 without spin–orbit coupling or phonons, as the bare bands' conductivity masses, averaged over each edge's carriers at 300 K", "program": "The DFT code and BoltzTraP2 26.3.1"}, "notes": ["A carrier's mass is the harmonic mean over directions.", "The distance to the next band is the least at one k-point, among the states within 0.1 eV of the edge.", "Coordinates of k are in the reciprocal axes of the conventional cell.", "The remaining notes are on the crystal's structure and ground state.", "In a crystal of molecules, the gap in r²SCAN+rVV10 was typically 35 to 45% narrower than by G₀W₀ in our tests."], "values": {"electron_mass_mₑ": 3.2, "electron_masses_by_direction_mₑ": {"at 2° from a": 1.9, "at 2° from the normal to the ab plane": 2.8, "along b": 28}, "electron_density_of_states_mass_mₑ": 5.1, "effective_density_of_conduction_states_at_300_K_per_cm3": 2.9e+20, "conduction_bottom_at": "zone-boundary point k = (0.5, 0.5, −0.5)", "distance_to_the_next_conduction_band_eV": 0.03, "hole_mass_mₑ": 4.0, "hole_masses_by_direction_mₑ": {"at 6° from c": 2.6, "along b": 5.2, "at 6° from the normal to the bc plane": 6.0}, "hole_density_of_states_mass_mₑ": 5.6, "effective_density_of_valence_states_at_300_K_per_cm3": 3.3e+20, "valence_top_at": "zone-boundary point k = (0, 1, 0)", "distance_to_the_next_valence_band_eV": 0.0}, "structure": {"cell": {"a": 4.573, "b": 16.177, "c": 7.646, "beta": 97.59}, "sites": [["C", "4e", 0, 0.1474, 0.25], ["C", "8f", 0.12, 0.0168, 0.3132], ["H", "4e", 0, 0.2139, 0.25], ["H", "8f", -0.007, 0.3242, 0.5695], ["H", "8f", 0.1759, 0.3587, 0.4138], ["H", "8f", 0.2472, 0.0327, 0.8808], ["N", "8f", 0.0801, 0.3768, 0.5221], ["N", "8f", 0.1875, 0.0982, 0.3505], ["Cl", "4e", 0, 0.7993, 0.25]], "relaxed_in": "r²SCAN+rVV10", "starting_structure": "a measured one from the Crystallography Open Database"}, "ground_state": {"method": "r²SCAN+rVV10", "program": "dft", "energy_above_hull_meV_per_atom": 298, "magnetic_order": "none"}, "notes_on_the_results": {"on_the_method": {"known_error": "We have no test on crystals of molecules or on bands as narrow as its electrons' and holes', whose masses depend strongly on the functional, and whose real carriers often hop as small polarons."}}, "run_times": {"this_property": ["r²SCAN+rVV10 single point with band energies, 6 runs (30 atoms, 45 k-points): from 5 s (bands at 1 k-point) to 17 s (bands at 320 k-points) on 16 vCPUs (AMD EPYC), summing to 69 s.", "BoltzTraP2, band interpolation and Boltzmann transport (30 atoms, 7 bands, 406 irreducible k-points): 6 s on 4 vCPUs (Intel Xeon).", "Together these used 19 vCPU-minutes."]}}